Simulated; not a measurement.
{"formula": "Y6Sc2Zn", "space_group": "P4_2/mnm", "property": "orbital make-up of the electronic states", "method": {"name": "r²SCAN, with Löwdin's projections of the states", "program": "our DFT code", "known_error": "In our tests on 61 crystals, our DFT code and VASP agreed within 0.05 eV on a centre and 1 point on a share nine times in ten, but another choice of orbitals often changes a share by 10 to 60% of itself, and typically moves a centre by 0.1 eV, or by 0.3 for an early metal's d and 0.7 for a metal's p."}, "notes": ["Our DFT code projects the states on free atoms' orbitals, made orthogonal by Löwdin's method, and our own script averages over energy, so counts and shares are approximate.", "A shell's centre is the mean energy of the middle 80% of its filled states, over all its element's atoms, and its marks are the means around their 10% and 90% points. Its count includes its share of the bonds, so a formally empty shell has one too.", "In our tests against measurement (in arXiv:1505.05245 and arXiv:2007.11150), r²SCAN put the d states of Zn and Cd 1.6 to 3.2 eV too high.", "Energies are from the Fermi level, and states are counted down to −17 eV. A shell may have gaps between its marks, so its centre is a mean and needn't be a level. Weight in a distant band can pull a mark far out, and the centre too.", "Densities of states are of both spins, and are converged to about 5%, except beside narrow peaks and in dips. Those at the Fermi level are averaged over about 0.1 eV, so beside a steep edge they take in its tail.", "The rest of the states lies in shells that aren't named, such as most elements' outer s, or in no orbital, as between the atoms. Most metals' empty p shells aren't projected on, so their neighbours' counts and shares take in part of that weight.", "The d shells of Y and Sc are wide enough to take in part of the neighbours' states, so their weight in the filled states and at the Fermi level can be too high.", "The remaining notes are on the crystal's structure and ground state.", "r²SCAN can give a metal moments that are too large, or that the real one lacks, and can choose the wrong order."], "structure": {"cell": {"a": 9.98, "c": 5.291}, "sites": [["Y", "4f", 0.3799, 0.3799, 0], ["Y", "8i", 0.0396, 0.3097, 0], ["Sc", "4g", 0.2852, 0.7148, 0], ["Zn", "2a", 0, 0, 0]], "relaxed_in": "r²SCAN", "starting_structure": "a calculated one from the Alexandria database"}, "values": {"filled_shells": {"Y 4d": {"electrons_per_atom": 2.2, "centre_eV": -1.0, "lower_mark_eV": -2.4, "upper_mark_eV": -0.2}, "Sc 3d": {"electrons_per_atom": 1.7, "centre_eV": -0.78, "lower_mark_eV": -1.8, "upper_mark_eV": -0.2}, "Zn 3d": {"electrons_per_atom": 9.9, "centre_eV": -6.98, "lower_mark_eV": -7.0, "upper_mark_eV": -6.9}}, "states_at_the_fermi_level_per_eV_per_atom": 1.16, "mean_states_per_eV_per_atom_in_ranges_from_the_fermi_level": {"−1.5 to 0 eV": 1.13, "−0.3 to 0 eV": 1.15, "0 to 0.3 eV": 1.16, "0 to 1.5 eV": 1.32}, "shares_at_the_fermi_level_percent": {"Y 4d": 64, "Sc 3d": 21, "the rest": 15}, "states_at_the_fermi_level_per_eV_per_atom_of_its_element": {"Y 4d": 1.12, "Sc 3d": 1.08, "Zn 3d": 0.026}}, "ground_state": {"method": "r²SCAN", "program": "our DFT code", "energy_above_hull_meV_per_atom": 100, "magnetic_order": "antiferromagnetic"}, "notes_on_the_results": {"notes": ["Within 1.5 eV of the Fermi level the density of states, per eV and atom and averaged over about 0.1 eV, is highest (1.64) at +0.80 eV. Within 1.5 eV of the Fermi level it is lowest (0.82) at −1.40 eV."]}, "run_times": {"this_property": ["Our DFT code, r²SCAN single point with density of states (18 atoms, 112 k-points, 637-point k-mesh for the density of states, spin-polarised): 5.0 min on 16 vCPUs (Intel Xeon)."]}}